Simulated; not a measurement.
{"formula": "Cu11V6O26", "space_group": "P-1", "property": "a calculation that gave no result", "of": {"calculation": "a slab", "settings": {"faces": 3, "most_electrons": 3000, "hybrid_electrons": 1650, "states": true, "thickness": 12, "hybrid": true}, "face": "(0 1 0)", "cut": "2 of 2"}, "method": {"name": "a slab, for the crystal as relaxed in r²SCAN", "program": "dft"}, "notes": ["The remaining notes are on the crystal's structure and ground state.", "r²SCAN can choose the wrong magnetic order, or give one to a crystal that really has none."], "caution": "The crystal's structure or ground state is in some doubt; see the notes after the results.", "structure": {"cell": {"a": 8.046, "b": 8.13, "c": 8.207, "alpha": 106.15, "beta": 107.29, "gamma": 90.99}, "sites": [["Cu", "1a", 0, 0, 0], ["Cu", "2i", 0.1327, 0.7889, 0.257], ["Cu", "2i", 0.1365, 0.3759, 0.1444], ["Cu", "2i", 0.2792, 0.5796, 0.5095], ["Cu", "2i", 0.2796, 0.1625, 0.8571], ["Cu", "2i", 0.4962, 0.295, 0.6623], ["V", "2i", 0.0776, 0.191, 0.4386], ["V", "2i", 0.267, 0.5884, 0.9361], ["V", "2i", 0.4327, 0.0946, 0.2455], ["O", "2i", 0.0251, 1.0041, 0.2495], ["O", "2i", 0.0901, 0.7869, 0.4778], ["O", "2i", 0.1109, 0.3687, 0.3704], ["O", "2i", 0.114, 0.7273, 0.9934], ["O", "2i", 0.1808, 0.38, 0.9272], ["O", "2i", 0.2405, 0.1223, 0.073], ["O", "2i", 0.2604, 0.1853, 0.6113], ["O", "2i", 0.2686, 0.5963, 0.2789], ["O", "2i", 0.2838, 0.5728, 0.7359], ["O", "2i", 0.3755, 0.946, 0.3248], ["O", "2i", 0.3925, 0.9595, 0.8196], ["O", "2i", 0.4681, 0.6657, 0.0885], ["O", "2i", 0.49, 0.29, 0.4232]], "relaxed_in": "r²SCAN", "starting_structure": "a measured one from the Crystallography Open Database"}, "ground_state": {"method": "r²SCAN", "program": "dft", "energy_above_hull_meV_per_atom": 10, "magnetic_order": "antiferromagnetic"}, "notes_on_the_results": {"notes": ["The slab of (0 1 0) gave no values. A run needed more time or memory than it was given.", "The remaining notes are on the crystal's structure and ground state.", "In rougher runs, whose k-points may differ, another magnetic order has nearly the lowest one's energy, and a gap in r²SCAN that is about 0.3 eV narrower.", "Without a U, the gap in r²SCAN of a compound with moments on an open d shell can be several times too narrow."]}, "run_times": {"this_calculation": ["The learned potential PET-OMat, first guess at the structure, which DFT may not use (86 atoms): 21 s on 4 vCPUs (AMD EPYC).", "The learned potential PET-OMat, screening and relaxations of candidate slabs, 6 runs: from 8 s (at most 96 atoms) to 15 min (at most 194 atoms, 7 faces) on 16 vCPUs (Intel Xeon), summing to 31 min.", "r²SCAN relaxation in a fixed cell, 2 runs (172 atoms, spin-polarised, cell with vacuum): 5.7 min (2 k-points, 7 steps) and 21 min (4 k-points, 8 steps) on 16 vCPUs (AMD EPYC).", "r²SCAN relaxation in a fixed cell, 2 runs (258 atoms, 6 k-points, spin-polarised, cell with vacuum, 7 steps): 10 to 18 min each on 32 vCPUs (AMD EPYC).", "r²SCAN single point, 4 runs (spin-polarised): from 76 s (86 atoms, 24 k-points) to 5.2 min (172 atoms, 6 k-points, cell with vacuum) on 16 vCPUs (AMD EPYC), summing to 9.5 min.", "r²SCAN single point, 5 runs (spin-polarised, cell with vacuum): from 6.8 min (258 atoms, 6 k-points) to 17 min (258 atoms, 9 k-points) on 32 vCPUs (AMD EPYC), summing to 52 min.", "r²SCAN single point with band energies, 2 runs (258 atoms, bands at 14 k-points, spin-polarised, cell with vacuum): 13 min (6 k-points) and 25 min (9 k-points) on 32 vCPUs (AMD EPYC).", "r²SCAN single point with band energies, 2 runs (86 atoms, bands at 1 k-point, spin-polarised): 20 s (4 k-points) and 35 s (12 k-points) on 16 vCPUs (AMD EPYC).", "r²SCAN single point, out of memory, 2 runs (258 atoms, 28 k-points, spin-polarised, cell with vacuum): 21 to 24 s each on 16 vCPUs (AMD EPYC).", "HSE06 single point with band energies (86 atoms, 4 k-points, bands at 3 k-points, spin-polarised): 2.3 min on 32 vCPUs (AMD EPYC).", "Together these used 83 vCPU-hours."]}}